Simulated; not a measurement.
{"formula": "Sc4FeTe", "space_group": "C2/c", "property": "electric field gradients and quadrupole couplings", "method": {"name": "r²SCAN", "program": "dft", "known_error": "In our tests on 74 crystals, none a known magnet or with a U, 83 quadrupole couplings lay typically 10% from the measured ones, but small ones can be far off, and in four salts with nearly degenerate d orbitals Fe's Mössbauer splittings were mostly 1.6 to 3 times too large."}, "notes": ["The gradients are for atoms at rest. Vzz is the tensor's principal value of largest size. A coupling is the size of eQVzz/h, for the isotope's tabulated quadrupole moment Q (Stone, IAEA, INDC(NDS)-0833, 2021). A site's number counts its element's sites in the structure's order.", "Spin–orbit coupling is left out, which can move the gradients at and beside Te. In our tests it moved some heavy elements' by next to nothing, and Bi's in Bi₂Se₃ by over half.", "The gradients are those of the magnetic state, whose order, uneven filling of the orbitals or slight distortion can give a site a gradient or an asymmetry that the structure's symmetry forbids. Where it makes a site's atoms differ, the largest is given. An NQR line leaves out the hyperfine field of that order, which would split it.", "The remaining notes are on the crystal's structure and ground state.", "r²SCAN can give a metal moments that are too large, or that the real one lacks, and can choose the wrong order."], "caution": "Some of these results are doubtful; see the notes after them.", "structure": {"cell": {"a": 8.124, "b": 12.135, "c": 5.671, "beta": 109.23}, "sites": [["Sc", "8f", 0.1027, 0.1714, 0.0557], ["Sc", "8f", 0.2261, 0.4215, 0.3844], ["Fe", "4e", 0, -0.0013, 0.25], ["Te", "4e", 0, 0.6212, 0.25]], "relaxed_in": "r²SCAN", "starting_structure": "a calculated one from the Alexandria database"}, "values": {"sites": {"Sc1": {"Vzz_1e21_V_per_m2": 3.33, "asymmetry": 0.28, "Vzz_axis": "at 85° to its shortest bond (to Fe)", "isotope": "45Sc", "quadrupole_coupling_size_MHz": 17.7, "highest_NQR_line_MHz": 3.77}, "Sc2": {"Vzz_1e21_V_per_m2": -2.04, "asymmetry": 0.5, "Vzz_axis": "at 28° to its shortest bond (to Fe)", "isotope": "45Sc", "quadrupole_coupling_size_MHz": 10.9, "highest_NQR_line_MHz": 2.27}, "Fe": {"Vzz_1e21_V_per_m2": -2.12, "asymmetry": 0.19}, "Te": {"Vzz_1e21_V_per_m2": -8.38, "asymmetry": 0.66}}}, "ground_state": {"method": "r²SCAN", "program": "dft", "energy_above_hull_meV_per_atom": 84, "magnetic_order": "antiferromagnetic"}, "notes_on_the_results": {"notes": ["At Fe and Te, a coarser mesh of k-points may change the gradient by up to a quarter, or by 0.04 × 10²¹ V/m² where it is small."]}, "run_times": {"this_property": ["r²SCAN single point with electric field gradients, 2 runs (24 atoms, spin-polarised): 3.1 min (180 k-points) and 3.6 min (384 k-points) on 16 vCPUs (AMD EPYC)."]}}